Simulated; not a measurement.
{"formula": "SrCd4O5", "space_group": "I4/m", "property": "spin–orbit splittings at the band edges", "method": {"name": "r²SCAN with spin–orbit coupling", "program": "dft", "known_error": "In our tests on 11 semiconductors with no atom heavier than tellurium, r²SCAN's split-off energies were typically 5% under the measured ones (in Carrier and Wei, arXiv:cond-mat/0403409), while its gaps are usually too narrow, and its spin splittings have had only one test against measurement (Sakano et al., arXiv:1205.3005)."}, "notes": ["The bands, and so the gap, were made self-consistent with spin–orbit coupling, with no atom moved.", "The crystal has an inversion, which with time reversal keeps every level twofold, so no band's spins are split.", "Coordinates of k are in the reciprocal axes of the conventional cell.", "The remaining notes are on the crystal's structure and ground state.", "The gap of an oxide of Zn, Cd, In or tetravalent Sn in r²SCAN is often half the real one."], "structure": {"cell": {"a": 7.527, "c": 4.861}, "sites": [["Sr", "2a", 0, 0, 0], ["Cd", "8h", 0.1984, 0.3996, 0], ["O", "2b", 0, 0, 0.5], ["O", "8h", 0.1109, 0.6879, 0]], "relaxed_in": "r²SCAN", "starting_structure": "a calculated one, made by putting other elements into a structure from the Materials Project or the Crystallography Open Database and relaxing it with the learned potential PET-OMat"}, "values": {"r²SCAN_gap_without_the_coupling_eV": 0.85, "r²SCAN_gap_with_the_coupling_eV": 0.85, "valence_top_at": "near k = (0.38, 0.15, 0.52)", "conduction_bottom_at": "Γ", "valence_spin_splitting_meV": 0, "valence_spin_splitting_coefficient_α_eV_Å": 0, "conduction_spin_splitting_meV": 0, "conduction_spin_splitting_coefficient_α_eV_Å": 0}, "ground_state": {"method": "r²SCAN", "program": "dft", "energy_above_hull_meV_per_atom": 6, "magnetic_order": "none"}, "notes_on_the_results": {"notes": ["Without the coupling, neither edge is a threefold level that lies clear of the other bands, so no split-off energy is given."]}, "run_times": {"this_property": ["r²SCAN+SOC single point with band energies (10 atoms, 108 k-points, with a search for the band edges over many further k-points): 11 s on 16 vCPUs (Intel Xeon)."]}}